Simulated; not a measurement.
{"formula": "Ru2Ge3", "space_group": "P-4c2", "property": "relaxed structure and ground state", "method": {"name": "B3LYP", "program": "dft", "in_general": "The crystal is relaxed with density functional theory in a plane-wave PAW code, using B3LYP, a hybrid functional that was fitted to molecules, with a fifth of exact exchange, with spin. DFT starts from a learned potential's guess (PET-MAD or PET-OMat) where that lies near the starting structure, and from the starting structure too where the guess goes far. A few collinear magnetic orders are tried wherever a moment survives, and the relaxation keeps the starting symmetry unless such an order lowers it. All this is at 0 K, for perfectly ordered crystals, without zero-point energy, spin–orbit coupling, a Hubbard U or long-range dispersion forces. Here r²SCAN relaxes each crystal first and searches its magnetic orders. B3LYP then relaxes it again on a coarser k-mesh, and its energy is corrected to the usual mesh by the change that r²SCAN shows between the two. In HSE06, where we tested it, that leaves an error of about 2 meV per atom in an insulator, and up to 20 in a metal. Where both functionals give a crystal no moments and a gap of over 0.15 eV, and r²SCAN shows that the coarser mesh displaces its structure, that is corrected in the same way."}, "structure": {"cell": {"a": 5.794, "c": 9.446}, "sites": [["Ru", "2a", 0, 0, 0.25], ["Ru", "2d", 0.5, 0.5, 0], ["Ru", "4i", 0, 0.5, 0.1192], ["Ge", "4e", 0.3236, 0.3236, 0.25], ["Ge", "8j", 0.1553, 0.2775, 0.916]], "relaxed_in": "B3LYP", "starting_structure": "a calculated one from the Materials Project", "before_relaxation": {"space_group": "P-4c2", "cell": {"a": 5.739, "c": 9.28}, "sites": [["Ru", "2a", 0, 0, 0.25], ["Ru", "2d", 0.5, 0.5, 0], ["Ru", "4i", 0, 0.5, 0.1235], ["Ge", "4e", 0.3267, 0.3267, 0.25], ["Ge", "8j", 0.1515, 0.2824, 0.9144]]}}, "values": {"volume_Å3_per_atom": 15.85, "density_g_per_cm3": 8.8, "formation_energy_eV_per_atom": -0.337, "band_gap_eV": 1.16, "least_direct_gap_eV": 1.16, "magnetic_order": "none"}, "notes_on_the_results": {"notes": ["Relaxed Ru₂Ge₃: space group P-4c2, 20 atoms in the primitive cell, 15.85 Å³ per atom, 8.80 g/cm³", "Neighbours: Ru1 has 6 Ge (4 at 2.42 and 2 at 2.65 Å) and 4 Ru at 3.15 Å. Ru2 has 8 Ge (4 at 2.51 and 4 at 2.77 Å) and 4 Ru at 3.11 Å. Ru3 has 6 Ge (2 at 2.47, 2 at 2.48 and 2 at 2.59 Å) and 4 Ru (2 at 3.11 and 2 at 3.15 Å). Ge1 has 5 Ru (2 at 2.47, 1 at 2.65 and 2 at 2.77 Å) and 3 Ge (1 at 2.89 and 2 at 2.96 Å). Ge2 has 4 Ru at 2.42 to 2.59 Å and 1 Ge at 2.96 Å.", "Formation energy: −0.337 eV per atom, from hcp Ru (space group P6_3/mmc) and Ge (space group Fd-3m).", "Magnetism: no moments. No lower state with moments came from a search in r²SCAN, or from a start with high spins in B3LYP.", "r²SCAN had relaxed the crystal to 15.26 Å³ per atom.", "Band gap (B3LYP): 1.16 eV, direct, at Γ. On this structure r²SCAN's gap is 0.48 eV, from Γ to a point near k = (0, 0, 0.21), and its least direct gap is 0.52 eV. Here k is in the reciprocal axes of the conventional cell."]}, "run_times": {"this_calculation": ["r²SCAN single point, 4 runs (20 atoms): from 9 s (32 k-points) to 53 s (128 k-points) on 4 vCPUs, summing to 1.7 min.", "r²SCAN relaxation (20 atoms, 75 k-points, 5 steps): 21 s on 4 vCPUs (Intel Xeon 6975P-C).", "B3LYP single point, 2 runs (20 atoms): 53 s (32 k-points) and 72 s (75 k-points) on 16 vCPUs.", "B3LYP single point (20 atoms, 32 k-points, spin-polarised): 55 s on 32 vCPUs (Intel Xeon).", "B3LYP single point (20 atoms, 32 k-points, spin-polarised): 98 s on 32 vCPUs (AMD EPYC).", "B3LYP relaxation (20 atoms, 32 k-points, 6 steps): 2.4 min on 16 vCPUs (Intel Xeon).", "r²SCAN single point with band energies (20 atoms, 72 k-points, bands at 63 k-points): 22 s on 16 vCPUs (AMD EPYC).", "r²SCAN single point with band energies, 2 runs (20 atoms, 72 k-points): 17 s (bands at 10 k-points) and 23 s (bands at 20 k-points) on 4 vCPUs (AMD EPYC).", "B3LYP single point with band energies (20 atoms, 75 k-points, bands at 3 k-points): 81 s on 16 vCPUs (AMD EPYC).", "Together these used 3.2 vCPU-hours."]}}